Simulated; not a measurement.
{"formula": "La2MgVO6", "space_group": "R-3", "property": "refractive index and optical absorption", "method": {"name": "r²SCAN+U by independent particles, moved to HSE06's gap, without excitons, local fields, phonons or spin–orbit coupling", "program": "dft", "known_error": "We have no test on magnets, and in our tests on 54 other crystals with direct gaps over 1.2 eV, it missed the refractive index measured below the gap by 3% on average."}, "notes": ["The onsets share the error of HSE06's gap. In our tests on seven magnetic oxides of Ti or V, HSE06's gap was 0.9 to 2.2 eV wider than the measured one.", "Coordinates of k are in the reciprocal axes of the conventional cell.", "The remaining notes are on the crystal's structure and ground state.", "r²SCAN+U can choose the wrong magnetic order, or give one to a crystal that really has none.", "A U can give moments to a compound with one d electron that really has none, as it does the metal SrVO₃, and VO₂, whose ions really pair."], "caution": "Some of these results are doubtful; see the notes after them.", "values": {"refractive_index_at_long_wavelengths": 2.16, "electronic_permittivity": 4.65, "refractive_index_at_589_nm": 2.24, "refractive_index_at_589_nm_by_polarisation": {"across c": 2.24, "along c": 2.23}, "birefringence_at_long_wavelengths": 0.023, "birefringence_at_589_nm": 0.007, "abbe_number": 12, "onset_of_direct_absorption_at_1_per_μm_eV": 2.9, "onset_above_band_gap_eV": 0.11, "onset_of_direct_absorption_at_10_per_μm_eV": 2.91, "direct_absorption_at_589_nm_per_μm": 0, "efficiency_of_an_ideal_solar_cell_0.5_μm_thick_by_direct_absorption_percent": 3.0}, "structure": {"cell": {"a": 5.574, "c": 13.274}, "sites": [["La", "6c", 0, 0, 0.2503], ["Mg", "3a", 0, 0, 0], ["V", "3b", 0, 0, 0.5], ["O", "18f", 0.01, 0.4384, 0.2475]], "relaxed_in": "r²SCAN+U (U = 1 eV on V)", "starting_structure": "a calculated one from the Materials Project"}, "ground_state": {"method": "r²SCAN+U", "program": "dft", "energy_above_hull_meV_per_atom": 0, "magnetic_order": "ferromagnetic"}, "notes_on_the_results": {"notes": ["Every transition is moved up by 1.61 eV, which makes the least direct gap 2.90 eV, as in HSE06. The band gap in HSE06 is 2.80 eV, and without phonons nothing is absorbed between the two.", "The transition across r²SCAN+U's least direct gap, at a point near k = (0.33, 0.17, 0.52), is weak: its Kane energy 2|p|²/m is 0.06 eV, as a mean over polarisations. No transition at that point up to 3.0 eV higher has a mean Kane energy of 1 eV. But absorption is strong just above that gap, so the transition across the least direct gap doesn't describe the edge.", "Up to 10 eV, the mean ε₂, smoothed, has peaks of 3.3 at 5.6 eV and 6.0 at 8.0 eV.", "Sunlight (AM1.5G) offers 3.1 mA/cm² above the band gap of 2.80 eV, of which a film 500 nm thick on a mirror, with no reflection at its front, absorbs 1.3 by direct transitions. With only the radiative loss of a perfect absorber with that gap, a film's efficiency would be 3.0%. That is as uncertain as the absorption near the edge.", "The shift exceeds the gap that it corrects, so the strength of the absorption near the edge is uncertain. Where that absorption is strong, the index is uncertain too, even at long wavelengths. In a magnet one shift for all transitions is crude, and those within an ion's own shell, which colour many such crystals, are missing. r²SCAN+U misplaces the f levels of La, so the transitions from or to them are unreliable."]}, "run_times": {"this_property": ["HSE06 single point with band energies (10 atoms, 4×4×4 k-mesh, bands at 2 k-points, spin-polarised): 19 s on 16 vCPUs (AMD EPYC).", "r²SCAN+U single point with independent-particle optics, 2 runs (10 atoms, 8×8×8 k-mesh, spin-polarised): 27 s (1 k-point for the optics, 43 empty bands) and 2.5 min (57 empty bands) on 16 vCPUs (AMD EPYC).", "Together these used 51 vCPU-minutes."]}}